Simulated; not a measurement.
{"formula": "Sc5ZrIn6", "space_group": "Immm", "property": "magnetic moments under pressure", "method": {"name": "r²SCAN, from cells of slightly less and more volume with the shape and atoms relaxed, at 0 K", "program": "dft", "known_error": "In our tests of r²SCAN on three strongly magnetic metals, the net moment's fall with pressure was within 12% of the measured one in two of them, but three times too small in YFe₂, and in 29 crystals whose d ln m/d ln V was 1 or more, another meta-GGA found no magnetic order in half, and typically differed by a factor of two in the rest."}, "notes": ["The remaining notes are on the crystal's structure and ground state.", "r²SCAN can give a metal moments that are too large, or that the real one lacks, and can choose the wrong order."], "caution": "The crystal's structure or ground state is in some doubt; see the notes after the results.", "structure": {"cell": {"a": 4.497, "b": 8.79, "c": 13.487}, "sites": [["Sc", "2a", 0, 0, 0], ["Sc", "4i", 0, 0, 0.3346], ["Sc", "4j", 0.5, 0, 0.1677], ["Zr", "2d", 0.5, 0, 0.5], ["In", "4h", 0, 0.2521, 0.5], ["In", "8l", 0, 0.249, 0.1668]], "relaxed_in": "r²SCAN", "starting_structure": "a calculated one from the Alexandria database"}, "values": {"log_moment_slope_with_log_volume": 0.44, "hydrostatic_bulk_modulus_GPa": 74.0}, "ground_state": {"method": "r²SCAN", "program": "dft", "energy_above_hull_meV_per_atom": 6, "magnetic_order": "antiferromagnetic", "kind_of_order_is_decided_in_this_method": false}, "notes_on_the_results": {"notes": ["With 2% less and more volume (steps of 0.02 in ln V), and the shape and atoms relaxed, in the same magnetic order, the pressure changes by +1.54 and −1.42 GPa, which is a bulk modulus of 74.0 GPa. Each 1% of volume changes a by 0.38%, b by 0.24% and c by 0.37%.", "The integral of the spin density's size, which is 0.34 μB per atom, changes by −0.85% when squeezed and by +0.90% when stretched, so d ln m/d ln V is 0.44.", "The remaining notes are on the crystal's structure and ground state.", "The magnetic order is undecided, since the lowest states are too close to rank with confidence."]}, "run_times": {"this_property": ["r²SCAN relaxation in a fixed cell, 8 runs (24 atoms, 162 k-points, spin-polarised): from 47 s (2 steps) to 2.4 min (4 steps) on 16 vCPUs, summing to 12 min."]}}